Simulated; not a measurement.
{"formula": "Ti2Pt2SnSi", "space_group": "Pm", "property": "point defect", "of": {"defect": "Ti vacancy", "site": ["Ti", "1b", 0.627, 0.5, 0.8765]}, "method": {"name": "DD-RSH-CAM supercell at one k-point, with the atoms held where r²SCAN left them after a search in PBEsol, and corrected for its size", "program": "Our DFT code for the hybrid's energies, with VASP 6.6.1 for the search and the defect's orbitals, our DFT code for the band gap and the permittivities, and pydefect 0.10.1 for the correction", "known_error": "This sort of defect wasn't checked systematically, but donors' levels deeper than 0.1 eV were 0.4 eV from measured ones on average, and anion vacancies' 0.2 eV. Those checks against measurement, and any on this hybrid's levels in the notes, took its energies from VASP, and weren't repeated with our DFT code's, which are used here."}, "notes": ["Each charge's spin was chosen at a k-point that splits degenerate levels, and in PBEsol unless another came close there, so a higher one may be the true one.", "The remaining notes are on the crystal's structure and ground state.", "In an intermetallic compound, boride, carbide or silicide of a transition metal, the gap in r²SCAN can be too wide as well as too narrow.", "With spin–orbit coupling a gap in r²SCAN is usually too narrow, so it needn't be nearer the real one than the gap without."], "caution": "Some of these results are doubtful; see the notes after them.", "values": {"host_band_gap_eV": 1.22, "stable_charges": [2, 1, 0, -1, -2, -3, -4], "transition_levels": [{"charges": "+2/+1", "above_valence_band_eV": 0.16, "below_conduction_band_eV": 1.06}, {"charges": "+1/0", "above_valence_band_eV": 0.25, "below_conduction_band_eV": 0.97}, {"charges": "0/-1", "above_valence_band_eV": 0.32, "below_conduction_band_eV": 0.9}, {"charges": "-1/-2", "above_valence_band_eV": 0.39, "below_conduction_band_eV": 0.83}, {"charges": "-2/-3", "above_valence_band_eV": 0.53, "below_conduction_band_eV": 0.69}, {"charges": "-3/-4", "above_valence_band_eV": 0.64, "below_conduction_band_eV": 0.58}]}, "structure": {"cell": {"a": 10.441, "b": 4.257, "c": 10.469, "beta": 109.44}, "sites": [["Ti", "1a", 0, 0, 0], ["Ti", "1a", 0.2426, 0, 0.7536], ["Ti", "1a", 0.4903, 0, 0.4848], ["Ti", "1a", 0.751, 0, 0.2467], ["Ti", "1b", 0.1201, 0.5, 0.3632], ["Ti", "1b", 0.3687, 0.5, 0.1199], ["Ti", "1b", 0.627, 0.5, 0.8765], ["Ti", "1b", 0.8658, 0.5, 0.6202], ["Pt", "1a", 0.239, 0, 0.9987], ["Pt", "1a", 0.4962, 0, 0.7466], ["Pt", "1a", 0.7326, 0, 0.4838], ["Pt", "1a", 0.9999, 0, 0.2391], ["Pt", "1b", 0.1178, 0.5, 0.6361], ["Pt", "1b", 0.3673, 0.5, 0.357], ["Pt", "1b", 0.635, 0.5, 0.1321], ["Pt", "1b", 0.882, 0.5, 0.8826], ["Sn", "1a", 0.4977, 0, -0.0001], ["Sn", "1a", 0.7478, 0, 0.7452], ["Sn", "1a", 0.9951, 0, 0.4955], ["Sn", "1b", 0.3669, 0.5, 0.6165], ["Si", "1a", 0.2455, 0, 0.243], ["Si", "1b", 0.1203, 0.5, 0.8757], ["Si", "1b", 0.619, 0.5, 0.3671], ["Si", "1b", 0.875, 0.5, 0.1223]], "relaxed_in": "r²SCAN", "starting_structure": "a calculated one from the Open Quantum Materials Database"}, "ground_state": {"method": "r²SCAN", "program": "our DFT code", "energy_above_hull_meV_per_atom": 27, "magnetic_order": "none"}, "notes_on_the_results": {"notes": ["Charges from +2 to −4 were calculated, in a supercell of 72 atoms whose images lie 10.4 Å apart. There, at one mean-value k-point, away from Γ, VASP relaxed 21 defect structures with PBEsol, and then, with r²SCAN, the best at each charge that the defect held. A relaxation stops, often at its first step in the second functional, once it is predicted to gain under 4 meV more in the first or 8 meV in the second, and that gain is counted. One that runs out of steps may have up to 50 meV left. The size correction (after Kumagai and Oba) uses a static permittivity of 23. Of three sites it is on the one that is lowest at a charge of 0, by 0.45 and 0.58 eV in PBEsol. Its other charges were started only there, and on another site its levels may differ. Of the eight sites that Ti has, only three were calculated.", "VASP then ran DD-RSH-CAM on seven of the defect's structures and on the perfect cell, with the atoms held. Those are the states that were stable in r²SCAN or might become so, and the hybrid hasn't tested any other charge. The valence-band top is the perfect cell's highest level, moved by r²SCAN's step from its k-point to the true top, and the gap of 1.2 eV is DD-RSH-CAM's by our DFT code. These values leave out spin–orbit coupling, which narrows the ground state's gap by 0.12 eV. DD-RSH-CAM's share of exact exchange falls from 100% at short range to 6% at long range, which is the inverse of the crystal's electronic permittivity, and is half way between at 0.3 Å. Where a band edge is made of d levels whose shell isn't full, DD-RSH-CAM's gap can be far too wide: by 1 to 3 eV in the monoxides from MnO to NiO (Liu et al., 2020, J. Phys.: Condens. Matter 32, 015502). In our tests it is 0.7 eV too wide in TiO₂, whose shell is empty, and in LiCoO₂, whose cobalt has no moment, it is 6.5 eV where HSE06 gives 4.2. Our DFT code then ran each of VASP's DD-RSH-CAM supercells again, with its own PAW files, starting from VASP's spins, and sought no other spin. The hybrid's energies and forces, the potentials for its size corrections and the perfect cell's levels are all our DFT code's. VASP's runs give only the shapes and heights of the defect's orbitals, which decide whether a state counts, and the atoms' shares of the spin.", "As the Fermi level rises through the gap, the defect's charge goes from +2 to +1, then 0, then −1, then −2, then −3, then −4. (+2/+1) lies 0.16 eV above the valence-band top and 1.06 eV below the conduction-band bottom. (+1/0) lies 0.25 eV above the valence-band top and 0.97 eV below the conduction-band bottom. (0/−1) lies 0.32 eV above the valence-band top and 0.90 eV below the conduction-band bottom. (−1/−2) lies 0.39 eV above the valence-band top and 0.83 eV below the conduction-band bottom. (−2/−3) lies 0.53 eV above the valence-band top and 0.69 eV below the conduction-band bottom. (−3/−4) lies 0.64 eV above the valence-band top and 0.58 eV below the conduction-band bottom.", "Counting from the valence-band top, the study from r²SCAN's energies, in HSE06's gap of 1.4 eV, has (+2/+1) at 0.27 eV; (+1/0) at 0.37 eV; (0/−1) at 0.46 eV; (−1/−2) at 0.53 eV; (−2/−3) at 0.67 eV; (−3/−4) at 0.77 eV. That puts (+2/+1) 1.16 eV, (+1/0) 1.06 eV, (0/−1) 0.97 eV, (−1/−2) 0.90 eV, (−2/−3) 0.77 eV and (−3/−4) 0.67 eV below HSE06's conduction-band bottom.", "At a charge of 0, with two unpaired electrons, its 4 nearest Pt (at first 2.65 Å away) move about 0.05 Å outwards, its nearest Si (at first 2.98 Å away) moves about 0.05 Å outwards, and its 5 nearest Sn (at first 3.03 to 3.14 Å away) move about 0.05 Å inwards. At a charge of −1, with one unpaired electron and 50% of the atoms' spin on four Ti and one Pt, its 4 nearest Pt (at first 2.65 Å away) move about 0.1 Å outwards, its nearest Si (at first 2.98 Å away) moves by under 0.05 Å on average, and its 5 nearest Sn (at first 3.03 to 3.14 Å away) move about 0.1 Å inwards. At a charge of +1, with one unpaired electron and 52% of the atoms' spin on five Ti and one Pt, its 4 nearest Pt (at first 2.65 Å away) move by under 0.05 Å on average, its nearest Si (at first 2.98 Å away) moves about 0.1 Å outwards, and its 5 nearest Sn (at first 3.03 to 3.14 Å away) move by under 0.05 Å on average. At a charge of −2, with two unpaired electrons, its 4 nearest Pt (at first 2.65 Å away) move about 0.15 Å outwards, its nearest Si (at first 2.98 Å away) moves by under 0.05 Å on average, and its 5 nearest Sn (at first 3.03 to 3.14 Å away) move about 0.1 Å inwards. At a charge of +2, its 4 nearest Pt (at first 2.65 Å away) move about 0.05 Å inwards, its nearest Si (at first 2.98 Å away) moves about 0.1 Å outwards, and its 5 nearest Sn (at first 3.03 to 3.14 Å away) move by under 0.05 Å on average.", "That near the valence-band top, and at so high a charge, (+2/+1) may not lie in the gap at all, given the error of the correction for the cell's size.", "In r²SCAN another spin lay about as low at a charge of 0 and −1. The hybrid wasn't run with that spin, so such a charge may be more stable than it seems here.", "The charges +1, 0, −1, −2 and −3 are stable by 0.07 eV at most, which is within this method's error, so they may not all be stable.", "The remaining notes are on the crystal's structure and ground state.", "The ground state's band edges weren't searched for again with spin–orbit coupling, so its gap with that may be too wide."]}, "run_times": {"this_property": ["Our DFT code, r²SCAN DFPT permittivity and Born charges with their ground state (24 atoms, 60 k-points, further k-points of its own for the field's response): 2.5 min on 16 vCPUs (AMD EPYC).", "Our DFT code, RPA@r²SCAN dielectric matrix at one q-point with its ground state (24 atoms, 2 k-points, 1,830 empty bands, 150 eV screening cutoff): 63 s on 16 vCPUs (AMD EPYC).", "Our DFT code, DD-RSH-CAM single point (24 atoms, 48 k-points): 4.5 min on 32 vCPUs (Intel Xeon).", "Our DFT code, DD-RSH-CAM's screened stand-in single point with band energies (24 atoms, 48 k-points, bands at 1 k-point): 6.2 min on 32 vCPUs (AMD EPYC).", "Our DFT code, r²SCAN single point (24 atoms, 24 k-points): 27 s on 4 vCPUs (AMD EPYC).", "Our DFT code, HSE06 single point with band energies (24 atoms, 48 k-points, bands at 1 k-point): 5.6 min on 32 vCPUs (Intel Xeon).", "Our DFT code, r²SCAN single point with band energies (24 atoms, 48 k-points, bands at 4 k-points): 14 s on 16 vCPUs (AMD EPYC).", "Our DFT code, r²SCAN DFPT Γ-point phonons, permittivity and Born charges with their ground state (24 atoms, 60 k-points, further k-points of its own for the field's response): 6.5 min on 16 vCPUs (AMD EPYC).", "pydefect, finite-size charge corrections, 36 runs: 2 to 4 s each on 4 vCPUs, summing to 76 s.", "Our DFT code, DD-RSH-CAM single point of a supercell, 8 runs (1 k-point): from 2.0 min (72 atoms) to 22 min (71 atoms, spin-polarised) on 4 vCPUs (Intel Xeon), summing to 88 min.", "Its runs, timed or not, include those on the perfect crystal, and the semilocal search for the defect's structures."]}}